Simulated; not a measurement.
{"formula": "CaSc2O4", "space_group": "Fd-3m", "property": "relaxed structure and formation energy", "method": {"name": "r²SCAN", "program": "dft", "known_error": "On oxides and halides in our tests, it missed measured formation enthalpies by 0.07 eV per atom and volumes by 1% on average. Its competing phases and elements may have used one too. Put on one zero, their energies agreed within 0.13 meV per atom in nine of ten, but about one magnetic run in fifty ended in another state."}, "notes": ["A learned potential took the relaxation's first steps, and DFT finished it. No distortion of lower symmetry was looked for, except any that an order of spins or orbitals brings, so the crystal may be unstable against one.", "The hull is built from a list of measured and predicted phases of these elements, in the same method. Most of those were relaxed by a learned potential and then loosely by DFT, which in a few left the potential's cell as it was.", "In our tests the cohesive energies of 22 transition metals missed by 0.4 eV per atom on average, and a compound carries its elements' errors in proportion.", "The formation energy is relative to fcc Ca, hcp Sc (ferromagnetic in r²SCAN, unlike the real metal; the moments lower that metal by about 40 meV per Sc atom) and O₂ molecules.", "The gap in r²SCAN is typically 20 to 30% too narrow, by our tests."], "values": {"formation_energy_eV_per_atom": -3.667, "energy_above_hull_meV_per_atom": 25, "cohesive_energy_eV_per_atom": 6.74, "band_gap_eV": 4.31, "gap_is_direct": false, "least_direct_gap_eV": 4.55, "density_g_per_cm3": 3.46, "volume_Å3_per_atom": 13.31, "magnetic_order": "none", "dimensions_of_bonding": 3, "is_polar": false, "nearest_neighbours_Å": {"Sc–O": 2.13, "Ca–O": 2.22}, "neighbours": {"Ca": "4 O at 2.22 Å [CaO₄ tetrahedron]", "Sc": "6 O at 2.13 Å [ScO₆ octahedron, angles 82 to 98°]", "O": "3 Sc at 2.13 Å and 1 Ca at 2.22 Å"}, "shortest_distances_of_other_pairs_Å": {"Sc–Sc": 3.21, "Ca–Sc": 3.76, "Ca–Ca": 3.93}, "lowest_mixture_of_other_formulas": [{"formula": "Sc2O3", "space_group": "Ia-3", "share_of_atoms": 0.714, "formation_energy_eV_per_atom": -3.857, "structure_is_from": "the Materials Project"}, {"formula": "CaO", "space_group": "Fm-3m", "share_of_atoms": 0.286, "formation_energy_eV_per_atom": -3.219, "structure_is_from": "the Materials Project"}], "energy_above_that_mixture_meV_per_atom": 8}, "measured": ["Measured on CaSc2O4 (Pnma): density 3.89 g/cm³.", "Measured on CaSc2O4 (Pnma): volume 11.80 Å³/atom (diffraction).", "Measured on CaSc2O4 (Pnma): volume 12.20 Å³/atom (diffraction)."], "structure": {"origin_choice": 2, "cell": {"a": 9.068}, "sites": [["Ca", "8a", 0.125, 0.125, 0.125], ["Sc", "16d", 0.5, 0.5, 0.5], ["O", "32e", 0.2662, 0.2662, 0.2662]], "relaxed_in": "r²SCAN", "before_relaxation": {"source": "a calculated one from the Open Quantum Materials Database", "space_group": "Fd-3m", "origin_choice": 2, "cell": {"a": 9.057}, "sites": [["Ca", "8a", 0.125, 0.125, 0.125], ["Sc", "16d", 0.5, 0.5, 0.5], ["O", "32e", 0.2656, 0.2656, 0.2656]]}}, "notes_on_the_results": {"notes": ["Through its 4 O, Ca shares corners with 12 Sc. Through its 6 O, Sc shares edges with 6 Sc, and corners with 6 Ca.", "The crystal lies 25 meV per atom above another structure of this formula, a measured one (COD 1528585) in space group Pnma. That structure has a formation energy of −3.692 eV per atom and 11.7 Å³ per atom, and is listed with 28 atoms in its primitive cell. On its own mesh of k-points, that structure's gap is 4.0 eV in r²SCAN.", "No moments survive from a start with parallel spins.", "The band gap is indirect, from X to Γ. The least direct gap lies at Γ."]}, "run_times": {"relaxation_and_ground_state": ["The learned potential PET-MAD, first guess at the structure, which DFT may not use (14 atoms): 13 s on 4 vCPUs (AMD EPYC).", "r²SCAN single point, 2 runs (14 atoms): 7 s (6×6×6 k-mesh) and 9 s (4×4×4 k-mesh, spin-polarised) on 4 vCPUs (AMD EPYC).", "r²SCAN relaxation (14 atoms, 4×4×4 k-mesh, 5 steps): 8 s on 4 vCPUs (AMD EPYC).", "r²SCAN single point with band energies, 2 runs (14 atoms, 4×4×4 k-mesh): 7 s (bands at 32 k-points) and 7 s (bands at 11 k-points) on 4 vCPUs (AMD EPYC).", "Together these used 3.4 vCPU-minutes."]}}